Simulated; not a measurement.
{"formula": "Ra2VBr6", "space_group": "P2_1/c", "property": "effective masses", "method": {"name": "r²SCAN+U+rVV10 without spin–orbit coupling or phonons, as the bare bands' conductivity masses, averaged over each edge's carriers at 300 K", "program": "The DFT code and BoltzTraP2 26.3.1"}, "notes": ["A carrier's mass is the harmonic mean over directions.", "The distance to the next band is the least at one k-point, among the states within 0.1 eV of the edge.", "The moments are held in their order, which a real crystal may have lost at 300 K. Another order, even of nearly the same energy, can halve or double a heavy mass.", "Values are capped at 50 mₑ. A heavier mass is only rough, and the interpolation's noise can make it far too light.", "These masses can depend strongly on the U, and with the same U two codes differed by a quarter in one of our tests. Real carriers in such a crystal may hop as small polarons, which are left out.", "Coordinates of k are in the reciprocal axes of the conventional cell.", "The remaining notes are on the crystal's structure and ground state.", "Nearly all the compounds of Ra from which the hull is built are copies of like elements' compounds, so a missing competing phase is likelier than usual.", "In our tests on five chlorides and bromides, the gap in r²SCAN with a U was up to 1.5 eV too narrow.", "r²SCAN+U+rVV10 can choose the wrong magnetic order, or give one to a crystal that really has none."], "caution": "Some of these results are doubtful; see the notes after them.", "values": {"electron_mass_mₑ": 11, "electron_masses_by_direction_mₑ": {"along b": 4.5, "at 3° from a": 20, "at 3° from the normal to the ab plane": "over 50"}, "electron_density_of_states_mass_mₑ": 7.9, "effective_density_of_conduction_states_at_300_K_per_cm3": 5.6e+20, "conduction_bottom_at": "zone-boundary point k = (0.5, 0.5, −0.5)", "distance_to_the_next_conduction_band_of_its_spin_eV": 0.07, "hole_mass_mₑ": 39, "hole_masses_by_direction_mₑ": {"along b": 26, "along a": 29, "normal to the ab plane": "over 50"}, "hole_density_of_states_mass_mₑ": 16, "effective_density_of_valence_states_at_300_K_per_cm3": 1.6e+21, "valence_top_at": "zone-boundary point k = (0.5, 0.5, 0)", "distance_to_the_next_valence_band_of_its_spin_eV": 0.0}, "structure": {"cell": {"a": 7.05, "b": 8.118, "c": 12.434, "beta": 123.53}, "sites": [["Ra", "4e", 0.2827, 0.0924, 0.7446], ["V", "2a", 0, 0, 0], ["Br", "4e", 0.1787, 0.008, 0.2507], ["Br", "4e", 0.2139, 0.712, 0.0378], ["Br", "4e", 0.3489, 0.1763, 0.0375]], "relaxed_in": "r²SCAN+U+rVV10 (U = 1 eV on V)", "starting_structure": "a guess, made by putting other elements into another crystal's structure, with its cell estimated from like compounds, by learned potentials and a fit to DFT's volumes"}, "ground_state": {"method": "r²SCAN+U+rVV10", "program": "dft", "energy_above_hull_meV_per_atom": 7, "magnetic_order": "antiferromagnetic", "kind_of_order_is_decided_in_this_method": false}, "notes_on_the_results": {"notes": ["Electrons, whose edge lies at the zone-boundary point k = (0.5, 0.5, −0.5): 4.51 mₑ along b, 20.4 at 3° from a and 110 at 3° from the normal to the ab plane, with a harmonic mean of 10.7. Their density-of-states mass, with all bands and valleys, is 7.94 mₑ. At the edge's own wavevector, the next band of its spin lies 0.17 eV higher. Among the states within 0.1 eV of the edge, that vertical distance falls to about 0.07 eV.", "The valence band comes within 0.02 eV of its top at the zone-boundary point k = (0.5, 0.5, −0.5) too.", "Holes, whose edge lies at the zone-boundary point k = (0.5, 0.5, 0): 25.8 mₑ along b, 29.3 along a and 260 normal to the ab plane, with a harmonic mean of 39.2. Their band comes within 0.02 eV of that edge at the zone-boundary point k = (0.5, 0.5, −0.5), where the gap counts as direct. Their density-of-states mass, with all bands and valleys, is 15.9 mₑ. At the edge's own wavevector, the next band of its spin lies 0.06 eV lower. Among the states within 0.1 eV of the edge, that vertical distance falls to zero.", "HSE06 puts the conduction bottom at Γ, so the electrons' masses may differ from these.", "The remaining notes are on the crystal's structure and ground state.", "The magnetic order is undecided, since the lowest states are too close to rank with confidence. The spins lie 7.1 Å or more apart and hardly couple, so they would be paramagnetic at all but the lowest temperatures.", "The gap depends on the order: in r²SCAN+U+rVV10 and on the same k-points, another state, with a net moment of 3.0 μB per formula unit, has a gap that is 0.13 eV narrower."], "on_the_method": {"known_error": "We have no test on magnets or on bands as narrow as its electrons' and holes', whose masses depend strongly on the functional and the U, and whose real carriers often hop as small polarons."}}, "run_times": {"this_property": ["r²SCAN+U+rVV10 single point with band energies, 5 runs (18 atoms, 72 k-points, spin-polarised): from 87 s (bands at 7 k-points) to 7.8 min (bands at 320 k-points) on 16 vCPUs (Intel Xeon), summing to 23 min.", "BoltzTraP2, band interpolation and Boltzmann transport (18 atoms, 12 bands, 316 irreducible k-points): 4 s on 4 vCPUs (AMD EPYC).", "Together these used 6.1 vCPU-hours."]}}